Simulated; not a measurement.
{"formula": "Y5Pt2Au", "space_group": "I4/mcm", "property": "Bader charges", "method": {"name": "r²SCAN, with Bader's analysis of the density", "program": "our DFT code", "known_error": "In our tests on over 100 crystals, our DFT code's and VASP's mean charges of an element differed by 0.01 e in the median, and by about 0.3 e at most, in perchlorates, where our DFT code's match a calculation with all the electrons."}, "notes": ["Sites are numbered by element in the order of the structure's list, and are given only where an element's atoms differ by 0.05 e or more.", "A Bader charge is not an oxidation state: in a salt it's usually smaller, and in an alloy it also counts how the atoms share the space.", "Our own script averages the atoms' charges, and gives any maximum of the density on a bond between two like atoms of a non-metal or metalloid to those atoms.", "Electrons between the atoms, as in an electride, count as an atom's unless the density has a maximum there.", "The values leave out spin–orbit coupling."], "caution": "The crystal's structure or ground state is in some doubt; see the notes after the results.", "values": {"mean_charges_e": {"Y": 1.5, "Pt": -2.42, "Au": -2.55}, "charges_of_unlike_sites_e": {"Y1": 1.55, "Y2": 1.49}, "mean_basin_volumes_Å3": {"Y": 18.0, "Pt": 33.1, "Au": 40.9}, "electrons_outside_the_atoms_per_formula_unit": 0.1}, "structure": {"cell": {"a": 7.766, "c": 13.163}, "sites": [["Y", "4c", 0, 0, 0], ["Y", "16l", 0.1616, 0.6616, 0.1412], ["Pt", "8h", 0.3638, 0.8638, 0], ["Au", "4a", 0, 0, 0.25]], "relaxed_in": "r²SCAN", "starting_structure": "a calculated one from the Alexandria database"}, "ground_state": {"method": "r²SCAN", "program": "our DFT code", "energy_above_hull_meV_per_atom": 25, "magnetic_order": "ferromagnetic", "kind_of_order_is_decided_in_this_method": false}, "notes_on_the_results": {"notes": ["The density has maxima away from the nuclei, whose 0.10 electrons per formula unit belong to no atom.", "The remaining notes are on the crystal's structure and ground state.", "The magnetic order is undecided, since a rougher run with opposed spins, which are slight within the atomic spheres, ended near or below parallel spins and wasn't followed up. DFT often gives a metal weak moments that the real one lacks, so this one's may not be real."]}, "run_times": {"this_property": ["Our DFT code, r²SCAN single point with Bader charges (16 atoms, 245 k-points, spin-polarised): 56 s on 16 vCPUs (Intel Xeon)."]}}